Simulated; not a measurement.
{"formula": "SrAg2F8", "space_group": "I422", "property": "Seebeck coefficient against doping and temperature", "of": {"carriers": "electrons"}, "method": {"name": "Boltzmann equation at a constant relaxation time, on r²SCAN's bands with spin–orbit coupling", "program": "The DFT code and BoltzTraP2 26.3.1", "known_error": "In our only tests with gaps over 1 eV in r²SCAN, on three oxides and TiCoSb, whose gaps reach 2.2 eV, it fell short of all 14 measured coefficients, typically by a third."}, "notes": ["BoltzTraP2 interpolated the bands from 70 k-points that symmetry leaves distinct, and misses further points near the edges by about 1 meV.", "Each mass is that of one parabolic band with as many electrons and the same conductivity or Seebeck coefficient.", "The values without an axis are for grains of all orientations side by side.", "While one sign of carrier conducts, the coefficient depends on how the relaxation time changes with energy, and not on its length. The second set of values has scattering in proportion to the density of states, which in doped crystals missed measurements by more, nearly always falling short, and sometimes had the wrong sign.", "Doping only moves the Fermi level in the static crystal's bands, which is crude at 10²¹ per cm³. Phonon drag and polarons are left out, and whether the crystal can be so doped or so heated isn't calculated.", "The remaining notes are on the crystal's structure and ground state.", "In our tests on oxides and fluorides of Cu or Ag that is beyond divalent, the gap in r²SCAN was typically 45 to 65% narrower than HSE06's, which may itself be too wide."], "caution": "Some of these results are doubtful; see the notes after them.", "values": {"net_doping_per_cm3": [1e+18, 1e+19, 1e+20, 1e+21], "seebeck_coefficient_microvolt_per_K": {"300 K": [-729, -530, -333, -142], "600 K": [-799, -601, -403, -206], "900 K": [-829, -630, -432, -233]}, "seebeck_coefficient_with_scattering_by_density_of_states_microvolt_per_K": {"300 K": [-674, -476, -279, -91], "600 K": [-756, -558, -359, -162], "900 K": [-796, -598, -400, -201]}, "seebeck_coefficient_by_axis_microvolt_per_K": {"a": {"300 K": [-743, -545, -348, -161], "600 K": [-812, -614, -416, -218], "900 K": [-836, -638, -439, -239]}, "c": {"300 K": [-721, -522, -324, -130], "600 K": [-790, -592, -394, -197], "900 K": [-823, -625, -427, -228]}}, "conductivity_over_relaxation_time_1e18_per_ohm_m_s": {"300 K": [0.0057, 0.057, 0.56, 4.8], "600 K": [0.0029, 0.029, 0.28, 2.5], "900 K": [0.0018, 0.018, 0.18, 1.7]}, "conductivity_over_relaxation_time_by_axis_1e18_per_ohm_m_s": {"a": {"300 K": [0.0031, 0.031, 0.31, 2.7], "600 K": [0.0018, 0.018, 0.18, 1.6], "900 K": [0.0012, 0.012, 0.12, 1.1]}, "c": {"300 K": [0.011, 0.11, 1.1, 8.9], "600 K": [0.0051, 0.051, 0.5, 4.4], "900 K": [0.0031, 0.031, 0.31, 2.8]}}, "undoped_seebeck_coefficient_microvolt_per_K": {"900 K": 451}, "undoped_seebeck_coefficient_with_scattering_by_density_of_states_microvolt_per_K": {"900 K": 565}, "undoped_seebeck_coefficient_by_axis_microvolt_per_K": {"a": {"900 K": 812}, "c": {"900 K": -804}}, "undoped_conductivity_over_relaxation_time_1e18_per_ohm_m_s": {"900 K": 5.2e-05}, "undoped_conductivity_over_relaxation_time_by_axis_1e18_per_ohm_m_s": {"a": {"900 K": 6.1e-05}, "c": {"900 K": 3.5e-05}}, "undoped_carriers_of_each_sign_per_cm3": {"900 K": 9300000000000000.0}, "fermi_level_above_the_conduction_band_bottom_eV": {"300 K": [-0.16, -0.1, -0.04, 0.03], "600 K": [-0.39, -0.27, -0.16, -0.03], "900 K": [-0.64, -0.46, -0.28, -0.1]}, "conductivity_mass_in_electron_masses": {"300 K": [4.9, 4.9, 5.0, 5.9], "600 K": [9.8, 9.8, 9.9, 11], "900 K": [16, 16, 16, 17]}, "seebeck_mass_in_electron_masses": {"300 K": [6.2, 6.2, 6.1, 5.7], "600 K": [5.3, 5.3, 5.3, 5.0], "900 K": [4.5, 4.5, 4.5, 4.2]}, "highest_power_factor_over_relaxation_time_1e10_W_per_m_K2_s": {"300 K": 10, "600 K": 11, "900 K": 9.0}, "doping_at_that_power_factor_per_cm3": {"300 K": 6e+20, "600 K": 1e+21, "900 K": 1e+21}, "seebeck_coefficient_at_that_power_factor_microvolt_per_K": {"300 K": -185, "600 K": -206, "900 K": -233}, "gap_of_these_bands_eV": 1.96}, "structure": {"cell": {"a": 5.582, "c": 11.26}, "sites": [["Ag", "4d", 0, 0.5, 0.25], ["Sr", "2a", 0, 0, 0], ["F", "16k", 0.1703, 0.3194, 0.8684]], "relaxed_in": "r²SCAN", "starting_structure": "a calculated one, made by putting other elements into a structure from the Materials Project or the Crystallography Open Database and relaxing it with the learned potential PET-OMat"}, "ground_state": {"method": "r²SCAN", "program": "dft", "energy_above_hull_meV_per_atom": 0, "magnetic_order": "none"}, "notes_on_the_results": {"notes": ["The bands have a gap of 1.96 eV, against a gap of 1.98 eV without spin–orbit coupling.", "Within 0.3 eV of their bottom, the conduction bands have minima at the zone-boundary point k = (0.5, 0.5, 0) (2 valleys), at the zone-boundary point k = (0.5, 0, 0.5) (one valley, in one spin–orbit branch, 0.14 eV higher) and at Γ (one valley, in one spin–orbit branch, 0.14 eV higher). Here k is in the reciprocal axes of the conventional cell. Valleys with a barrier of under 15 meV between them count as one. Where the coupling parts the spins, a valley that is named for a point may lie beside it.", "The undoped values hang on the gap, and the coefficient above all on the assumption that electrons and holes have the same relaxation time. At 900 K they hold only for a perfect crystal, since a real one's defects can outnumber so few carriers. At 900 K the coefficient can be tens of μV/K off, since the sums count no state over 18 kT from the Fermi level. At 300 and 600 K the gap is too wide for the sums to give them.", "The highest power factor is sought among the dopings of 10¹⁷ to 10²¹ per cm³ that give the coefficient the carriers' own sign, and leave the Fermi level within 0.5 eV of the gap. At 600 and 900 K it is still rising at one of those limits."]}, "run_times": {"this_property": ["r²SCAN+SOC single point with band energies, 2 runs (11 atoms, 75 k-points): 9 s (bands at 30 k-points) and 23 s (bands at 80 k-points) on 16 vCPUs (AMD EPYC).", "BoltzTraP2, band interpolation and Boltzmann transport (11 atoms, 24 bands, 70 irreducible k-points): 9 s on 4 vCPUs (Intel Xeon).", "BoltzTraP2, band interpolation and search for valleys (11 atoms, 24 bands, 70 irreducible k-points): 3 s on 4 vCPUs (Intel Xeon).", "Together these used 9.3 vCPU-minutes."]}}